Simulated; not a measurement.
{"formula": "LaMnFeO5", "space_group": "Pbam", "property": "magnetic ground state among collinear orders", "method": {"name": "r²SCAN+U (U = 1.7 eV on Mn and 2.5 eV on Fe)", "program": "dft", "known_error": "On oxides and halides with a U in our tests, it told rightly whether a magnet has a net moment or is an antiferromagnet in 158 of 184, missed measured ordered moments by 0.3 μB on average, and gave an order to 10 of 11 that really have none. Its competing phases and elements may have used one too. Put on one zero, their energies agreed within 0.13 meV per atom in nine of ten, but about one magnetic run in fifty ended in another state."}, "notes": ["The moments are spins alone, and a site's is that within a sphere whose radius is about 0.4 of its atom's shortest bond.", "A label such as O1 counts that element's sites, in the structure's order.", "In our tests on oxides, the gap in r²SCAN with a U missed measured ones by 0.5 eV on average, and was about as often too wide as too narrow."], "caution": "Some of these results are doubtful; see the notes after them.", "values": {"magnetic_order": "ferrimagnetic", "kind_of_order_is_decided_in_this_method": true, "net_moment_μB_per_formula_unit": 2.0, "magnetisation_T": 0.24, "site_moments_μB": {"Mn": -2.55, "Fe": 3.88, "O1": 0.23, "O2": 0.03, "O3": 0.11, "O4": 0.11}, "list_of_orders": [{"order": "the ground state's order (spins opposed in none of the Mn–Mn pairs at 2.84 Å, none at 2.92 Å, none of the Fe–Fe pairs at 3.03 Å, all of the Fe–Mn pairs at 3.52 Å and all at 3.56 Å)", "energy_meV_per_magnetic_atom": -21}, {"order": "spins opposed in none of the Mn–Mn pairs at 2.84 Å, all at 2.92 Å, none of the Fe–Fe pairs at 3.03 Å, all of the Fe–Mn pairs at 3.52 Å and all at 3.56 Å", "energy_meV_per_magnetic_atom": -21}, {"order": "spins opposed in none of the Mn–Mn pairs at 2.84 Å, none at 2.92 Å, half of the Fe–Fe pairs at 3.03 Å, 3/4 of the Fe–Mn pairs at 3.52 Å and 3/4 at 3.56 Å", "energy_meV_per_magnetic_atom": -16.9}, {"order": "spins opposed in all of the Mn–Mn pairs at 2.84 Å, none at 2.92 Å, none of the Fe–Fe pairs at 3.03 Å, half of the Fe–Mn pairs at 3.52 Å and half at 3.56 Å", "energy_meV_per_magnetic_atom": -13.2}, {"order": "parallel spins", "energy_meV_per_magnetic_atom": 0}]}, "structure": {"cell": {"a": 7.67, "b": 8.749, "c": 5.745}, "sites": [["La", "4g", 0.1413, 0.3289, 0], ["Mn", "4e", 0, 0, 0.2548], ["Fe", "4h", 0.1132, 0.6426, 0.5], ["O", "4f", 0, 0.5, 0.2756], ["O", "4g", 0.1511, 0.0508, 0], ["O", "4h", 0.1519, 0.0623, 0.5], ["O", "8i", 0.0936, 0.7982, 0.2522]], "relaxed_in": "r²SCAN+U (U = 1.7 eV on Mn and 2.5 eV on Fe)", "starting_structure": "a guess, made by putting other elements into another crystal's structure, and relaxing or resizing it with learned potentials"}, "ground_state": {"method": "r²SCAN+U", "program": "dft", "energy_above_hull_meV_per_atom": 0}, "notes_on_the_results": {"notes": ["By their coarse meshes of k-points, the list's energies can be several meV off.", "Spins are parallel out to 3.04 Å, and opposed in all of the Fe–Mn pairs at 3.51 Å and in all at 3.54 Å.", "This is the lowest state found from 45 collinear starts. The list's distances and energies, per Mn or Fe atom, are from rougher runs with fewer k-points, on the structure relaxed from parallel spins. With the two compared states relaxed and with the full k-points, this state lies 26 meV per Mn or Fe atom below parallel spins. The list leaves out further states, from −14.5 up."]}}